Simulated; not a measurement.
{"formula": "UPdSb", "space_group": "P6_3/mmc", "property": "orbital make-up of the electronic states", "method": {"name": "r²SCAN, with Löwdin's projections of the states", "program": "our DFT code", "known_error": "In our tests on 61 crystals, our DFT code and VASP agreed within 0.05 eV on a centre and 1 point on a share nine times in ten, but another choice of orbitals often changes a share by 10 to 60% of itself, and typically moves a centre by 0.1 eV, or by 0.3 for an early metal's d and 0.7 for a metal's p."}, "notes": ["Our DFT code projects the states on free atoms' orbitals, made orthogonal by Löwdin's method, and our own script averages over energy, so counts and shares are approximate.", "A shell's centre is the mean energy of the middle 80% of its filled states, over all its element's atoms, and its marks are the means around their 10% and 90% points. Its count includes its share of the bonds, so a formally empty shell has one too.", "Energies are from the Fermi level, and states are counted down to −12 eV, or −17 for U 6d, Sb 5s and Sb 5p. A shell may have gaps between its marks, so its centre is a mean and needn't be a level. Weight in a distant band can pull a mark far out, and the centre too.", "In reality the 5f states of U are much changed by spin–orbit coupling and by correlation, which are left out, so their figures are only a rough guide.", "Densities of states are of both spins, and are converged to about 5%, except beside narrow peaks and in dips. Those at the Fermi level are averaged over about 0.1 eV, so beside a steep edge they take in its tail.", "The rest of the states lies in shells that aren't named, such as most elements' outer s, or in no orbital, as between the atoms. Most metals' empty p shells aren't projected on, so their neighbours' counts and shares take in part of that weight.", "The d shell of U is wide enough to take in part of the neighbours' states, so its weight in the filled states and at the Fermi level can be too high.", "These states are calculated without spin–orbit coupling, which would split Sb 5p.", "The remaining notes are on the crystal's structure and ground state.", "A real form can lie above another if it is made at high pressure or temperature. DFT can also misrank two forms, as r²SCAN puts rutile above anatase, and hcp Co above bcc.", "A partly filled 5f shell has several states in r²SCAN, and a calculation can end in one that is up to 0.1 eV per atom above the lowest, with another gap and another ranking of the magnetic orders. In our tests, r²SCAN's volumes for metals with moments on uranium ran from 4% too small to 7% too large.", "DFT can miss strong correlation in the 5f bands of uranium, so the real states at the Fermi level may be quite different.", "r²SCAN can give a metal moments that are too large, or that the real one lacks, and can choose the wrong order."], "caution": "The crystal's structure or ground state is in some doubt; see the notes after the results.", "values": {"filled_shells": {"U 6d": {"electrons_per_atom": 2.4, "centre_eV": -2.99, "lower_mark_eV": null, "upper_mark_eV": -0.6}, "U 5f": {"electrons_per_atom": 3.1, "centre_eV": -0.63, "lower_mark_eV": -2.0, "upper_mark_eV": -0.2}, "Pd 4d": {"electrons_per_atom": 9.3, "centre_eV": -3.4, "lower_mark_eV": -4.8, "upper_mark_eV": -1.8}, "Sb 5s": {"electrons_per_atom": 1.4, "centre_eV": -10.09, "lower_mark_eV": -10.5, "upper_mark_eV": -6.7}, "Sb 5p": {"electrons_per_atom": 3.5, "centre_eV": -3.22, "lower_mark_eV": -5.2, "upper_mark_eV": -1.1}}, "states_at_the_fermi_level_per_eV_per_atom": 0.4, "mean_states_per_eV_per_atom_in_ranges_from_the_fermi_level": {"−1.5 to 0 eV": 1.09, "−0.3 to 0 eV": 0.73, "0 to 0.3 eV": 0.45, "0 to 1.5 eV": 1.06}, "shares_at_the_fermi_level_percent": {"U 5f": 44, "U 6d": 35, "Pd 4d": 10, "Sb 5p": 6, "the rest": 4}, "states_at_the_fermi_level_per_eV_per_atom_of_its_element": {"U 6d": 0.43, "U 5f": 0.53, "Pd 4d": 0.13, "Sb 5s": 0.005, "Sb 5p": 0.078}}, "structure": {"cell": {"a": 4.618, "c": 7.711}, "sites": [["U", "2a", 0, 0, 0], ["Pd", "2c", "1/3", "2/3", 0.25], ["Sb", "2d", "1/3", "2/3", 0.75]], "relaxed_in": "r²SCAN", "starting_structure": "a calculated one from the Materials Project"}, "ground_state": {"method": "r²SCAN", "program": "our DFT code", "energy_above_hull_meV_per_atom": 29, "magnetic_order": "ferromagnetic", "kind_of_order_is_decided_in_this_method": false}, "notes_on_the_results": {"notes": ["Part of U 6d lies far down, among the s bands, which pull its lower mark down to −8.0 eV, so that isn't given as a value.", "Within 1.5 eV of the Fermi level the density of states, per eV and atom and averaged over about 0.1 eV, is highest (2.24) at +1.00 eV. Within 1.5 eV of the Fermi level it is lowest (0.35) at +0.40 eV.", "The remaining notes are on the crystal's structure and ground state.", "The crystal lies 29 meV per atom above another structure of this formula, one from our own calculations in space group P6_3mc.", "The ground state's moments on uranium are the spins alone, without the orbital moments that spin–orbit coupling brings. The real moments on uranium, and their order, may be quite different, and in many such metals they vanish.", "The magnetic order is undecided, since the states that were compared may fill their orbitals differently.", "A distortion to a lower symmetry strains the crystal by up to 0.8% and shifts atoms by up to 0.01 Å, which is averaged out in the structure that is given.", "Spin–orbit coupling takes the ground state's density of states at the Fermi level from 0.40 to 0.54 per eV per atom."]}, "run_times": {"this_property": ["Our DFT code, r²SCAN single point with density of states (12 atoms, 200 k-points, 1,008-point k-mesh for the density of states, spin-polarised): 7.3 min on 16 vCPUs (AMD EPYC)."]}}